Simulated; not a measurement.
{"formula": "LaAsO4", "space_group": "P2_1/c", "property": "Seebeck coefficient against doping and temperature", "of": {"carriers": "electrons"}, "method": {"name": "Boltzmann equation at a constant relaxation time, on HSE06's bands with spin–orbit coupling, as our own script fitted them to its levels and r²SCAN's", "program": "The DFT code and BoltzTraP2 26.3.1", "known_error": "In our only tests with gaps over 1 eV in r²SCAN, on three oxides and TiCoSb, whose gaps reach 2.2 eV, it fell short of all 14 measured coefficients, typically by a third."}, "notes": ["BoltzTraP2 interpolated the bands from 420 k-points that symmetry leaves distinct, and misses further points near the edges by about 3 meV.", "Each mass is that of one parabolic band with as many electrons and the same conductivity or Seebeck coefficient.", "The values without an axis are for grains of all orientations side by side. In so low a symmetry the axes are the conductivity's principal ones, which are found anew at each doping and temperature.", "While one sign of carrier conducts, the coefficient depends on how the relaxation time changes with energy, and not on its length. The second set of values has scattering in proportion to the density of states, which in doped crystals missed measurements by more, nearly always falling short, and sometimes had the wrong sign.", "Doping only moves the Fermi level in the static crystal's bands, which is crude at 10²¹ per cm³. Phonon drag and polarons are left out, and whether the crystal can be so doped or so heated isn't calculated.", "The remaining notes are on the crystal's structure and ground state.", "The gap in r²SCAN is typically 20 to 30% too narrow, by our tests."], "caution": "Some of these results are doubtful; see the notes after them.", "values": {"net_doping_per_cm3": [1e+18, 1e+19, 1e+20, 1e+21], "seebeck_coefficient_microvolt_per_K": {"300 K": [-397, -212, -55, null], "600 K": [-495, -300, -134, null], "900 K": [-558, -362, -183, null]}, "seebeck_coefficient_with_scattering_by_density_of_states_microvolt_per_K": {"300 K": [-340, -164, -20, null], "600 K": [-444, -252, -99, null], "900 K": [-512, -318, -157, null]}, "seebeck_coefficient_by_axis_microvolt_per_K": {"best conducting": {"300 K": [-393, -207, -59, null], "600 K": [-486, -291, -142, null], "900 K": [-565, -369, -191, null]}, "second": {"300 K": [-398, -212, -46, null], "600 K": [-498, -304, -134, null], "900 K": [-549, -353, -180, null]}, "third": {"300 K": [-403, -218, -60, null], "600 K": [-502, -306, -126, null], "900 K": [-559, -362, -178, null]}}, "conductivity_over_relaxation_time_1e18_per_ohm_m_s": {"300 K": [0.059, 0.57, 5.6, null], "600 K": [0.057, 0.57, 5.6, null], "900 K": [0.058, 0.58, 5.9, null]}, "conductivity_over_relaxation_time_by_axis_1e18_per_ohm_m_s": {"best conducting": {"300 K": [0.064, 0.62, 5.7, null], "600 K": [0.06, 0.59, 5.8, null], "900 K": [0.06, 0.61, 6.3, null]}, "second": {"300 K": [0.059, 0.58, 5.6, null], "600 K": [0.058, 0.58, 5.5, null], "900 K": [0.058, 0.58, 5.7, null]}, "third": {"300 K": [0.052, 0.52, 5.5, null], "600 K": [0.054, 0.54, 5.4, null], "900 K": [0.056, 0.56, 5.6, null]}}, "fermi_level_above_the_conduction_band_bottom_eV": {"300 K": [-0.05, 0.02, 0.16, null], "600 K": [-0.16, -0.04, 0.14, null], "900 K": [-0.3, -0.11, 0.12, null]}, "conductivity_mass_in_electron_masses": {"300 K": [0.48, 0.49, 0.5, null], "600 K": [0.49, 0.49, 0.51, null], "900 K": [0.49, 0.49, 0.48, null]}, "seebeck_mass_in_electron_masses": {"300 K": [0.47, 0.5, 0.4, null], "600 K": [0.51, 0.51, 0.56, null], "900 K": [0.55, 0.55, 0.6, null]}, "highest_power_factor_over_relaxation_time_1e10_W_per_m_K2_s": {"300 K": 6.8, "600 K": 16, "900 K": 24}, "doping_at_that_power_factor_per_cm3": {"300 K": 3e+20, "600 K": 3e+20, "900 K": 2e+20}, "seebeck_coefficient_at_that_power_factor_microvolt_per_K": {"300 K": -63, "600 K": -97, "900 K": -127}, "with_a_coefficient_of_at_least_100_microvolt_per_K": {"highest_power_factor_over_relaxation_time_1e10_W_per_m_K2_s": {"300 K": 3.2, "600 K": 16}, "doping_at_that_power_factor_per_cm3": {"300 K": 3e+19, "600 K": 3e+20}, "seebeck_coefficient_at_that_power_factor_microvolt_per_K": {"300 K": -131, "600 K": -102}}, "gap_of_these_bands_eV": 6.34}, "structure": {"cell": {"a": 6.777, "b": 7.234, "c": 8.448, "beta": 126.32}, "sites": [["La", "4e", 0.1829, 0.1544, 0.2823], ["As", "4e", 0.3094, 0.6632, 0.1958], ["O", "4e", 0.1067, 0.6597, 0.6103], ["O", "4e", 0.1791, 0.0019, 0.7471], ["O", "4e", 0.3416, 0.6086, 0.0174], ["O", "4e", 0.3986, 0.2142, 0.1195]], "relaxed_in": "r²SCAN", "starting_structure": "a calculated one from the Materials Project"}, "ground_state": {"method": "r²SCAN", "program": "dft", "energy_above_hull_meV_per_atom": 0, "magnetic_order": "none"}, "notes_on_the_results": {"notes": ["The bands are r²SCAN's, corrected by a fit to HSE06's own levels at 60 k-points. Near the edges the fit misses a point that is left out of it by about 20 meV, on average.", "The bands have a gap of 6.34 eV, against a gap of 5.14 eV in r²SCAN with spin–orbit coupling. HSE06 places f bands only roughly, so these results would be unreliable if the narrow f bands of La lay near a band edge, which this calculation doesn't tell.", "Within 0.3 eV of their bottom, the conduction bands have minima at Γ (one valley). Near the conduction band's bottom the fit misses one of HSE06's own levels by 52 meV, so a valley there may be only the fit's, and the electrons' masses and coefficients may be well off.", "A null Seebeck coefficient at one doping is where the Fermi level would lie over 0.5 eV beyond the gap, which wasn't calculated.", "The highest power factor is sought among the dopings of 10¹⁷ to 10²¹ per cm³ that give the coefficient the carriers' own sign, and leave the Fermi level within 0.5 eV of the gap. At 300 and 600 K its coefficient is under 100 μV/K in size, so the carriers' own conduction of heat would leave a poor thermoelectric."]}, "run_times": {"this_property": ["r²SCAN+SOC single point with band energies, 10 runs (24 atoms, 36 k-points): from 18 s (bands at 6 k-points) to 73 s (bands at 63 k-points) on 16 vCPUs, summing to 8.4 min.", "Gaussian-process model of a hybrid's correction to the bands, 5 runs: 2 to 8 s each on 4 vCPUs (AMD EPYC), summing to 23 s.", "HSE06+SOC single point with band energies, 8 runs (24 atoms, 12 k-points, light settings): from 65 s (bands at 6 k-points) to 86 s (bands at 9 k-points) on 32 vCPUs (AMD EPYC), summing to 10 min.", "BoltzTraP2, band interpolation and Boltzmann transport (24 atoms, 21 bands, 420 irreducible k-points): 30 s on 4 vCPUs (AMD EPYC).", "BoltzTraP2, band interpolation and search for valleys (24 atoms, 21 bands, 420 irreducible k-points): 16 s on 4 vCPUs (AMD EPYC).", "Together these used 7.6 vCPU-hours."]}}